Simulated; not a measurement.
{"formula": "Cs2PtI6", "space_group": "Fm-3m", "property": "band gap under pressure", "method": {"name": "r²SCAN+rVV10, from cells of slightly less and more volume with the shape and atoms relaxed, at 0 K", "program": "dft", "known_error": "In our tests of r²SCAN on nine mostly stiff crystals without moments, the gap's dE/d ln V was on average 1.0 eV from the measured one and its dE/dP 7 meV per GPa, though a soft crystal's error per GPa can be many times that."}, "notes": ["The slopes leave out spin–orbit coupling, which can change them."], "caution": "The crystal's structure or ground state is in some doubt; see the notes after the results.", "values": {"gap_slope_with_pressure_meV_per_GPa": -180, "gap_slope_with_log_volume_eV": 2.62, "least_direct_gap_slope_with_log_volume_eV": 2.52, "hydrostatic_bulk_modulus_GPa": 14.5}, "structure": {"cell": {"a": 11.329}, "sites": [["Cs", "8c", 0.25, 0.25, 0.25], ["Pt", "4a", 0, 0, 0], ["I", "24e", 0.2378, 0, 0]], "relaxed_in": "r²SCAN+rVV10", "starting_structure": "a measured one from the Crystallography Open Database"}, "ground_state": {"method": "r²SCAN+rVV10", "program": "dft", "energy_above_hull_meV_per_atom": 0, "band_gap_eV": 0.56, "band_gap_with_spin_orbit_eV": 0.47, "magnetic_order": "none"}, "notes_on_the_results": {"notes": ["With 2% less and more volume (steps of 0.02 in ln V), and the shape and atoms relaxed, the pressure changes by +0.31 and −0.27 GPa, which is a bulk modulus of 14.5 GPa.", "The r²SCAN+rVV10 gap changes by −54 meV when squeezed and by +51 meV when stretched, so dE/d ln V is 2.62 eV and dE/dP is −180.4 meV per GPa.", "The least direct gap changes by −51 meV when squeezed and by +49 meV when stretched, so its dE/d ln V is 2.52 eV and its dE/dP is −173.3 meV per GPa.", "The remaining notes are on the crystal's structure and ground state.", "Learned potentials relaxed some other structures of this formula and put them higher, and DFT didn't calculate them, so one may still be lower.", "In our tests on compounds of Rh, Ir, Pd, Pt or Au with oxygen or a halogen, so narrow a gap in r²SCAN+rVV10 was typically 45 to 65% narrower than HSE06's, which may itself be too wide."]}, "run_times": {"this_property": ["r²SCAN+rVV10 relaxation in a fixed cell, 3 runs (9 atoms, 5×5×5 k-mesh): from 6 s (1 step) to 13 s (3 steps) on 16 vCPUs (AMD EPYC), summing to 29 s.", "r²SCAN+rVV10 single point with band energies, 3 runs (9 atoms, 4×4×4 k-mesh, bands at 9 k-points): 8 to 9 s each on 4 vCPUs (AMD EPYC), summing to 26 s.", "Together these used 9.5 vCPU-minutes."]}}